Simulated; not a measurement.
{"formula": "SrCa3V4O12", "space_group": "Pm", "property": "Bader charges", "method": {"name": "r²SCAN+U (U = 1 eV on V), with Bader's analysis of the density", "program": "our DFT code", "known_error": "In our tests on over 100 crystals, our DFT code's and VASP's mean charges of an element differed by 0.01 e in the median, and by about 0.3 e at most, in perchlorates, where our DFT code's match a calculation with all the electrons."}, "notes": ["Sites are numbered by element in the order of the structure's list, and are given only where an element's atoms differ by 0.05 e or more.", "A Bader charge is not an oxidation state: in a salt it's usually smaller, and in an alloy it also counts how the atoms share the space.", "Our own script averages the atoms' charges, and gives any maximum of the density on a bond between two like atoms of a non-metal or metalloid to those atoms.", "The remaining notes are on the crystal's structure and ground state.", "r²SCAN+U can choose the wrong magnetic order, or give one to a crystal that really has none.", "A U can give moments to a compound with one d electron that really has none, as it does the metal SrVO₃, and VO₂, whose ions really pair."], "values": {"mean_charges_e": {"Sr": 1.61, "Ca": 1.62, "V": 2.21, "O": -1.27}, "charges_of_unlike_sites_e": {"O1": -1.32, "O2": -1.33, "O3": -1.3, "O4": -1.3, "O5": -1.25, "O6": -1.26, "O7": -1.25, "O8": -1.25}, "mean_basin_volumes_Å3": {"Sr": 14.5, "Ca": 11.4, "V": 6.7, "O": 12.0}}, "structure": {"cell": {"a": 5.313, "b": 7.741, "c": 5.336, "beta": 90.1}, "sites": [["Sr", "1a", 0.0023, 0, -0.0004], ["Ca", "1a", 0.491, 0, 0.5027], ["Ca", "1b", 0.0506, 0.5, 0.0054], ["Ca", "1b", 0.5456, 0.5, 0.5043], ["V", "2c", 0.0192, 0.2525, 0.5052], ["V", "2c", 0.5206, 0.2531, 0.0031], ["O", "1a", 0.042, 0, 0.463], ["O", "1a", 0.5144, 0, 0.0616], ["O", "1b", 0.518, 0.5, 0.9422], ["O", "1b", 0.9982, 0.5, 0.562], ["O", "2c", 0.2447, 0.2346, 0.7909], ["O", "2c", 0.294, 0.2843, 0.2927], ["O", "2c", 0.738, 0.2193, 0.7022], ["O", "2c", 0.7968, 0.2789, 0.2058]], "relaxed_in": "r²SCAN+U (U = 1 eV on V)", "starting_structure": "a calculated one from the Materials Project"}, "ground_state": {"method": "r²SCAN+U", "program": "our DFT code", "energy_above_hull_meV_per_atom": 20, "magnetic_order": "antiferromagnetic"}, "run_times": {"this_property": ["Our DFT code, r²SCAN+U single point with Bader charges (20 atoms, 192 k-points, spin-polarised): 1.9 min on 16 vCPUs (AMD EPYC)."]}}